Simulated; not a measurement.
{"formula": "NiMn2Cl6", "space_group": "C2/m", "property": "orbital make-up of the electronic states", "method": {"name": "r²SCAN+U+rVV10 (U = 2.4 eV on Ni and 1.7 eV on Mn), with Löwdin's projections of the states", "program": "our DFT code", "known_error": "In our tests on eleven compounds of Cr to Ni, VASP's U, which acts on other orbitals than our DFT code's, gave the d states 1 to 9 points more of the valence edge, in one made the lowest empty state another band's, and moved the d states' centre up by up to 0.4 eV and the anion's p down by up to 0.6 in the five where those were compared, while another choice of orbitals often changes a share by 10 to 60% of itself."}, "notes": ["Our DFT code projects the states on free atoms' orbitals, made orthogonal by Löwdin's method, and our own script averages over energy, so counts and shares are approximate.", "A shell's centre is the mean energy of the middle 80% of its filled states, over all its element's atoms, and its marks are the means around their 10% and 90% points. Its count includes its share of the bonds, so a formally empty shell has one too.", "Energies are from the valence-band top, and states are counted down to −12 eV, or −17 for Cl 3p. A shell may have gaps between its marks, so its centre is a mean and needn't be a level. Weight in a distant band can pull a mark far out, and the centre too.", "The U lowers the filled states of the shell that it acts on and raises the empty ones, so these figures depend on its size.", "The shares of the highest filled and the lowest empty state are means over any states that are degenerate with them. Those within 0.3 eV can differ, since a flatter band nearby can outweigh that state.", "The rest of the states lies in shells that aren't named, such as most elements' outer s, or in no orbital, as between the atoms. Most metals' empty p shells aren't projected on, so their neighbours' counts and shares take in part of that weight.", "The remaining notes are on the crystal's structure and ground state.", "In our tests on five chlorides and bromides, the gap in r²SCAN with a U was up to 1.5 eV too narrow.", "r²SCAN+U+rVV10 can choose the wrong magnetic order, or give one to a crystal that really has none."], "values": {"filled_shells": {"Ni 3d": {"electrons_per_atom": 8.3, "centre_eV": -3.59, "lower_mark_eV": -5.5, "upper_mark_eV": -1.9}, "Mn 3d": {"electrons_per_atom": 5.2, "centre_eV": -2.75, "lower_mark_eV": -4.2, "upper_mark_eV": -0.6}, "Cl 3p": {"electrons_per_atom": 5.6, "centre_eV": -2.64, "lower_mark_eV": -4.5, "upper_mark_eV": -0.9}}, "shares_within_0.3_eV_of_the_valence_band_top_percent": {"Cl 3p": 64, "Mn 3d": 35, "the rest": 1}, "shares_within_0.3_eV_of_the_conduction_band_bottom_percent": {"Ni 3d": 81, "Cl 3p": 16, "Mn 3d": 1, "the rest": 2}, "shares_of_the_highest_filled_state_percent": {"Cl 3p": 67, "Mn 3d": 32, "Ni 3d": 1}, "shares_of_the_lowest_empty_state_percent": {"Ni 3d": 82, "Cl 3p": 14, "Mn 3d": 1, "the rest": 3}}, "structure": {"cell": {"a": 13.193, "b": 3.604, "c": 8.557, "beta": 104.62}, "sites": [["Ni", "2a", 0, 0, 0], ["Mn", "4i", 0.3336, 0, 0.6707], ["Cl", "4i", 0.0281, 0, 0.29], ["Cl", "4i", 0.3044, 0, 0.3647], ["Cl", "4i", 0.3721, 0, 0.976]], "relaxed_in": "r²SCAN+U+rVV10 (U = 2.4 eV on Ni and 1.7 eV on Mn)", "starting_structure": "a guess, made by putting other elements into another crystal's structure, and relaxing or resizing it with learned potentials"}, "ground_state": {"method": "r²SCAN+U+rVV10", "program": "our DFT code", "energy_above_hull_meV_per_atom": 10, "magnetic_order": "antiferromagnetic"}, "run_times": {"this_property": ["Our DFT code, r²SCAN+U+rVV10 single point with density of states (18 atoms, 63 k-points, 525-point k-mesh for the density of states, spin-polarised): 1.7 min on 16 vCPUs (Intel Xeon)."]}}